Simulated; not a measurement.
{"formula": "Sr5Ca3Co6Fe2O24", "space_group": "P1", "property": "relaxed structure and formation energy", "method": {"name": "r²SCAN+U (U = 2.3 eV on Co and 2.5 eV on Fe)", "program": "dft", "known_error": "On oxides and halides with a U in our tests, it missed measured formation enthalpies by 0.03 eV per atom and volumes by 1% on average. Its competing phases and elements may have used any of our builds. Put on one zero, their energies agreed within 0.13 meV per atom in nine of ten, but about one magnetic run in fifty ended in another state."}, "notes": ["DFT took every step of the relaxation. No distortion of lower symmetry was looked for, except any that an order of spins or orbitals brings, so the crystal may be unstable against one.", "The hull is built from a list of measured and predicted phases of these elements, in the same method. Most of those were relaxed by a learned potential and then loosely by DFT, which in a few left the potential's cell as it was.", "The energies of the metals with a U, and of O₂, F₂ and Cl₂, each have a shift that is fitted to measured formation enthalpies.", "The states at the Fermi level are averaged over about 0.1 eV.", "A label such as Sr1 counts that element's sites, in the structure's order.", "The formation energy is relative to fcc Sr (ferromagnetic in r²SCAN, unlike the real metal; the moments lower that metal by about 8 meV per Sr atom), fcc Ca, Co's fitted energy, Fe's fitted energy and O₂'s fitted energy.", "r²SCAN+U can choose the wrong magnetic order, or give one to a crystal that really has none.", "With a U, an order of the d orbitals can distort a crystal far more than it really does."], "caution": "Some of these results are doubtful; see the notes after them.", "structure": {"cell": {"a": 7.638, "b": 7.644, "c": 7.653, "alpha": 90.01, "beta": 90.49, "gamma": 90.03}, "sites": [["Sr", "1a", 0, 0, 0], ["Sr", "1a", 0.0003, 0.4976, 0.4997], ["Sr", "1a", 0.0028, 0.4982, 0.9924], ["Sr", "1a", 0.4974, 0.4948, 0.4829], ["Sr", "1a", 0.9994, 0.0012, 0.4991], ["Ca", "1a", 0.4932, 0.9994, 0.4818], ["Ca", "1a", 0.4953, 0.4835, 0.9729], ["Ca", "1a", 0.4965, 0.9949, 0.9733], ["Co", "1a", 0.2517, 0.2462, 0.2382], ["Co", "1a", 0.2521, 0.7493, 0.2379], ["Co", "1a", 0.2528, 0.2449, 0.7398], ["Co", "1a", 0.2533, 0.7485, 0.741], ["Co", "1a", 0.7445, 0.2465, 0.2388], ["Co", "1a", 0.7448, 0.7485, 0.2393], ["Fe", "1a", 0.7463, 0.2451, 0.7399], ["Fe", "1a", 0.7464, 0.747, 0.7415], ["O", "1a", 0.0176, 0.7242, 0.24], ["O", "1a", 0.019, 0.2702, 0.2292], ["O", "1a", 0.2225, 0.9973, 0.2686], ["O", "1a", 0.229, 0.4961, 0.7666], ["O", "1a", 0.2381, 0.2662, 0.508], ["O", "1a", 0.2521, 0.7279, 0.5099], ["O", "1a", 0.254, 0.7756, 0.9718], ["O", "1a", 0.2699, 0.2196, 0.9732], ["O", "1a", 0.2875, 0.4985, 0.206], ["O", "1a", 0.2942, 0.9971, 0.714], ["O", "1a", 0.4818, 0.2172, 0.2555], ["O", "1a", 0.4834, 0.7835, 0.2425], ["O", "1a", 0.504, 0.2773, 0.7286], ["O", "1a", 0.5074, 0.7135, 0.7498], ["O", "1a", 0.712, 0.9926, 0.7267], ["O", "1a", 0.724, 0.2306, 0.9834], ["O", "1a", 0.7241, 0.4813, 0.224], ["O", "1a", 0.7451, 0.7394, 0.4746], ["O", "1a", 0.7447, 0.7596, 0.0056], ["O", "1a", 0.7588, 0.2569, 0.496], ["O", "1a", 0.767, 0.0128, 0.2508], ["O", "1a", 0.7709, 0.4994, 0.7514], ["O", "1a", 0.9894, 0.7717, 0.7422], ["O", "1a", 0.9926, 0.222, 0.756]], "relaxed_in": "r²SCAN+U (U = 2.3 eV on Co and 2.5 eV on Fe)", "before_relaxation": {"source": "a calculated one from the Materials Project", "space_group": "Pm", "cell": {"a": 7.679, "b": 7.734, "c": 7.724, "beta": 90.02}, "sites": [["Sr", "1a", 0, 0, 0], ["Sr", "1a", 0.0001, 0, 0.4947], ["Sr", "1a", 0.4941, 0, 0.4945], ["Sr", "1b", 0, 0.5, 0.0001], ["Sr", "1b", 0.9997, 0.5, 0.4949], ["Ca", "1a", 0.4904, 0, 0.0061], ["Ca", "1b", 0.4911, 0.5, 0.0069], ["Ca", "1b", 0.4907, 0.5, 0.4877], ["Co", "2c", 0.2481, 0.2507, 0.2469], ["Co", "2c", 0.2489, 0.2507, 0.7487], ["Co", "2c", 0.7424, 0.2511, 0.7482], ["Fe", "2c", 0.7448, 0.2505, 0.2467], ["O", "1a", 0.2531, 0, 0.755], ["O", "1a", 0.2568, 0, 0.2427], ["O", "1a", 0.7419, 0, 0.2446], ["O", "1a", 0.744, 0, 0.7495], ["O", "1b", 0.2546, 0.5, 0.7478], ["O", "1b", 0.2631, 0.5, 0.2458], ["O", "1b", 0.7409, 0.5, 0.2459], ["O", "1b", 0.7421, 0.5, 0.7482], ["O", "2c", 0.0092, 0.2508, 0.7478], ["O", "2c", 0.2503, 0.2527, 0.4824], ["O", "2c", 0.2514, 0.2517, 0.0119], ["O", "2c", 0.4859, 0.2514, 0.7494], ["O", "2c", 0.4956, 0.2532, 0.2451], ["O", "2c", 0.7393, 0.2506, 0.992], ["O", "2c", 0.7419, 0.2533, 0.5026], ["O", "2c", 0.9977, 0.2511, 0.2467]]}}, "values": {"formation_energy_eV_per_atom": -1.963, "energy_above_hull_meV_per_atom": 76, "band_gap_eV": 0.0, "states_at_fermi_level_per_eV_per_atom": 0.1, "unenhanced_sommerfeld_coefficient_mJ_per_K2_per_mol_of_atoms": 0.25, "density_g_per_cm3": 5.23, "volume_Å3_per_atom": 11.17, "magnetic_order": "ferromagnetic", "kind_of_order_is_decided_in_this_method": true, "net_moment_μB_per_formula_unit": 26.0, "dimensions_of_bonding": 3, "is_polar": true, "nearest_neighbours_Å": {"Co–O": 1.78, "Fe–O": 1.84, "Ca–O": 2.35, "Sr–O": 2.45}, "neighbours": {"Sr1": "11 O at 2.52 to 3.02 Å [1 more O at 3.15 Å]", "Sr2, Sr3 and Sr5": "12 O at 2.45 to 3.15 Å [SrO₁₂ cuboctahedron]", "Sr4": "12 O at 2.51 to 3.00 Å [SrO₁₂ cuboctahedron]", "Ca1 and Ca2": "12 O at 2.35 to 3.09 Å [CaO₁₂ cuboctahedron]", "Ca3": "11 O at 2.44 to 2.95 Å [1 more O at 3.09 Å]", "Co1, Co2 and Co5": "6 O at 1.78 to 2.11 Å [CoO₆ octahedron, uneven bonds, angles 87 to 94°]", "Co3 and Co4": "6 O at 1.78 to 2.02 Å [CoO₆ octahedron, uneven bonds, angles 87 to 95°]", "Co6": "6 O at 1.79 to 2.09 Å [CoO₆ octahedron, uneven bonds, angles 87 to 93°]", "Fe1": "6 O at 1.87 to 1.95 Å [FeO₆ octahedron]", "Fe2": "6 O at 1.84 to 2.04 Å [FeO₆ octahedron, uneven bonds]", "O1 and O2": "2 Co (1 at 1.79 to 1.80 and 1 at 2.09 to 2.11 Å) (168 to 169° apart) and 4 Sr at 2.52 to 2.92 Å", "O3": "2 Co at 1.92 and 1.93 Å (161° apart), 2 Sr at 2.46 and 2.66 Å and 1 Ca at 2.62 Å", "O4 and O9": "2 Co at 1.94 to 1.96 Å (158 to 164° apart), 3 Sr (2 at 2.45 to 2.71 and 1 at 3.00 to 3.15 Å) and 1 Ca at 2.40 to 2.57 Å", "O5, O6 and O17": "2 Co (1 at 1.78 to 1.81 and 1 at 2.05 to 2.09 Å) (168 to 170° apart), 3 Sr at 2.54 to 2.97 Å and 1 Ca at 2.59 to 2.83 Å", "O7": "2 Co at 1.78 and 2.05 Å (168° apart), 2 Ca at 2.50 and 2.90 Å and 2 Sr at 2.60 and 2.86 Å", "O8": "2 Co at 1.80 and 2.04 Å (166° apart), 2 Ca at 2.44 and 2.65 Å and 2 Sr at 2.67 and 2.95 Å", "O10": "2 Co at 1.93 and 1.94 Å (158° apart), 2 Ca at 2.35 and 2.50 Å and 1 Sr at 2.78 Å", "O11": "2 Co at 1.78 and 2.02 Å (164° apart), 3 Ca (1 at 2.40, 1 at 2.75 and 1 at 2.97 Å) and 1 Sr at 2.75 Å", "O12": "2 Co at 1.79 and 2.01 Å (164° apart), 3 Ca (1 at 2.47, 1 at 2.62 and 1 at 3.09 Å) and 1 Sr at 2.88 Å", "O13 and O14": "1 Fe at 1.84 to 1.87 Å, 1 Co at 1.94 to 1.96 Å (Fe–O–Co 164°), 3 Ca (1 at 2.45 and 2 at 2.75 to 3.00 Å) and 1 Sr at 2.51 to 2.64 Å", "O15": "2 Fe at 1.90 and 1.95 Å (163° apart), 2 Ca at 2.50 and 2.51 Å and 2 Sr at 2.81 and 3.02 Å", "O16 and O19": "1 Fe at 1.88 to 2.02 Å, 1 Co at 1.79 to 1.96 Å (Fe–O–Co 168 to 175°), 2 Ca at 2.50 to 2.85 Å and 2 Sr at 2.68 to 2.95 Å", "O18 and O20": "1 Co at 1.80 to 1.97 Å, 1 Fe at 1.87 to 2.04 Å (Co–O–Fe 172 to 176°), 3 Sr at 2.60 to 2.79 Å and 1 Ca at 2.77 to 2.83 Å", "O21": "2 Co at 1.80 and 2.03 Å (168° apart), 2 Sr at 2.59 and 2.63 Å and 2 Ca at 2.75 and 2.95 Å", "O22": "2 Fe at 1.90 and 1.95 Å (168° apart), 3 Sr (1 at 2.55, 1 at 2.62 and 1 at 2.92 Å) and 1 Ca at 2.72 Å", "O23 and O24": "1 Fe at 1.87 to 1.89 Å, 1 Co at 2.00 to 2.02 Å (Fe–O–Co 167 to 169°) and 4 Sr at 2.52 to 2.88 Å"}, "shortest_distances_of_other_pairs_Å": {"Ca–Co": 3.14, "Ca–Fe": 3.2, "Sr–Co": 3.24, "Sr–Fe": 3.27, "Ca–Ca": 3.73, "Sr–Ca": 3.75, "Co–Co": 3.76, "Co–Fe": 3.77, "Sr–Sr": 3.77, "Fe–Fe": 3.81}, "lowest_mixture_of_other_formulas": [{"formula": "CaCo2O4", "space_group": "Pmmn", "share_of_atoms": 0.525, "formation_energy_eV_per_atom": -1.879, "structure_is_from": "the Materials Project"}, {"formula": "SrFeO3", "space_group": "Pm-3m", "share_of_atoms": 0.25, "formation_energy_eV_per_atom": -2.236, "structure_is_from": "the Materials Project"}, {"formula": "SrO2", "space_group": "C2/c", "share_of_atoms": 0.225, "formation_energy_eV_per_atom": -2.196, "structure_is_from": "OQMD"}], "energy_above_that_mixture_meV_per_atom": 76}, "notes_on_the_results": {"notes": ["The crystal's relaxation began in space group Pm with 40 atoms in the primitive cell, and didn't keep that symmetry.", "Through its 11 to 12 O, each Sr shares faces with 2 to 6 Sr, 0 to 4 Ca, 4 to 6 Co and 2 Fe, edges with 0 to 1 Ca and 0 to 2 Co, and corners with 4 to 8 Sr and 3 to 8 Ca. Through its 12 O, Ca1 shares faces with 4 Sr, 2 Ca, 6 Co and 2 Fe, and corners with 7 Sr and 4 Ca. Through its 12 O, Ca2 shares faces with 4 Sr, 2 Ca, 6 Co and 2 Fe, and corners with 8 Sr and 4 Ca. Through its 11 O, Ca3 shares faces with 1 Sr, 4 Ca, 4 Co and 2 Fe, edges with 1 Sr and 2 Co, and corners with 11 Sr. Through their 6 O, Co1 and Co2 each share faces with 5 Sr and 2 Ca, an edge with 1 Ca, and corners with 6 Co (Co–O–Co 158 to 170°). Through their 6 O, Co3 and Co4 each share faces with 4 Sr and 3 Ca, an edge with 1 Sr, and corners with 4 Co (Co–O–Co 158 to 170°) and 2 Fe. Through their 6 O, Co5 and Co6 each share faces with 5 Sr and 3 Ca, and corners with 4 Co (Co–O–Co 164 to 169°) and 2 Fe. Through its 6 O, each Fe shares faces with 5 Sr and 3 Ca, and corners with 4 Co and 2 Fe (Fe–O–Fe 163 to 168°).", "Started from a learned potential's guess instead, DFT ends with 19 of the 40 atoms over 0.15 Å from the places that are given, by up to 0.54 Å for O. That is 149 meV higher for all 40 atoms together, though on another k-mesh.", "The SrO₂ in the mixture lies 9 meV per atom below a measured form, which is in space group I4/mmm (COD 1010114).", "No other structure of this formula was found to lie lower.", "Occupations of the d shells' natural orbitals, out of 1 for each spin, with U = 2.3 eV on Co and 2.5 eV on Fe: Co3, majority 1.00 × 3, 0.88, 0.78 and minority 0.99, 0.44, 0.31, 0.28, 0.27; Co4, majority 1.00 × 3, 0.89, 0.77 and minority 0.99, 0.44, 0.34, 0.29, 0.25; Co1, majority 1.00 × 3, 0.95, 0.78 and minority 0.99, 0.43, 0.31, 0.28, 0.22; Co2, majority 1.00 × 3, 0.95, 0.79 and minority 0.99, 0.43, 0.32, 0.26, 0.22. Other sites are left out.", "The electrons with a U may settle in several states, and this is the lowest that a search found in this cell. The orbitals with a U have less symmetry than the starting structure, and the atoms were free to follow.", "The crystal comes out as a metal with its U, which suits insulators: a U favours moments, and an order of charges or orbitals that would open a gap can be missed."]}, "run_times": {"relaxation_and_ground_state": ["The learned potential PET-OMat, first guess at the structure, which DFT may not use (40 atoms): 19 s on 4 vCPUs (AMD EPYC).", "r²SCAN+U single point, 126 runs: from 15 s (40 atoms, 16 k-points, spin-polarised, light settings) to 16 min (80 atoms, 112 k-points, spin-polarised) on 16 vCPUs, summing to 2.6 h.", "r²SCAN+U search for the lowest filling of the orbitals, 4 runs (40 atoms, 8 k-points, spin-polarised, light settings): 45 s to 17 min each on 16 vCPUs, summing to 29 min.", "r²SCAN+U search for the lowest filling of the orbitals (40 atoms, 8 k-points, spin-polarised, light settings): 56 s on 4 vCPUs (AMD EPYC).", "r²SCAN+U relaxation, 13 runs (spin-polarised): from 52 s (40 atoms, 36 k-points, 2 steps) to 28 min (80 atoms, 50 k-points, 12 steps) on 16 vCPUs, summing to 1.8 h.", "r²SCAN+U relaxation (80 atoms, 112 k-points, spin-polarised, 7 steps): 8.9 min on 32 vCPUs (Intel Xeon).", "r²SCAN+U single point with band energies, 2 runs (40 atoms, 224 k-points, spin-polarised): 7.9 min (bands at 7 k-points) and 16 min (bands at 220 k-points) on 16 vCPUs (Intel Xeon).", "Together these used 89 vCPU-hours."]}}